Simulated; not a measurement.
{"formula": "Bi", "space_group": "R-3m", "property": "sound speeds, the Debye temperature, and rough estimates of the thermal conductivity", "method": {"name": "Christoffel's equation for sound, starting from the crystal as relaxed in vdW-DF-cx", "program": "VASP 6.6.1", "in_general": "The elastic constants, from strained cells in the ground state's own method, give the speeds and the Debye temperature. Cahill's model gives the conductivity of a glass, and Slack's formula a rough one for the crystal, with no scattering calculated and the anharmonicity guessed from Poisson's ratio. In our test on 51 measured crystals, with r²SCAN's elastic constants, Slack's was typically off by a factor of 2.6, either way. The ground state's own program gives the stresses. Our own scripts fit the elastic constants to them, and apply the published formulas."}, "structure": {"cell": {"a": 4.541, "c": 11.607}, "sites": [["Bi", "6c", 0, 0, 0.2367]], "relaxed_in": "vdW-DF-cx", "starting_structure": "a measured one from the Crystallography Open Database"}, "values": {"longitudinal_sound_speed_of_a_polycrystal_in_km/s": null, "shear_sound_speed_of_a_polycrystal_in_km/s": null, "Debye_mean_of_the_sound_speeds_in_km/s": null, "highest_sound_speed_in_any_direction_in_km/s": null, "lowest_sound_speed_in_any_direction_in_km/s": null, "acoustic_impedance_of_a_polycrystal_in_MRayl": null, "Debye_temperature_from_the_elastic_constants_in_K": null, "least_lattice_thermal_conductivity_at_300_K_by_Cahill's_model_in_W/(m_K)": null, "lattice_thermal_conductivity_at_300_K_by_Slack's_formula_in_W/(m_K)": null}, "notes_on_the_results": {"notes": ["Sound, from the elastic constants by VASP's vdW-DF-cx: not settled. The energy jumps in a strained cell, as it does where the electrons end in another state, so the stresses give no reliable elastic constants."]}, "run_times": {"this_calculation": ["The learned potential PET-OMat, finite-difference Hessian to precondition DFT's relaxation, 4 runs (2 atoms): 7 to 8 s each on 4 vCPUs (AMD EPYC), summing to 30 s.", "VASP, vdW-DF-cx relaxation in a fixed cell for the elastic constants, 4 runs (2 atoms, 18×18×18 k-mesh, 3 steps): 4.8 to 7.8 min each on 16 vCPUs, summing to 23 min.", "Together these used 6.3 vCPU-hours."]}}